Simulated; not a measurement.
{"formula": "Ag2HgSnSe4", "space_group": "Pmn2_1", "property": "point defect", "of": {"defect": "Li on Hg's site"}, "method": {"name": "HSE06 supercell at one k-point, with the atoms relaxed from where r²SCAN+rVV10 left them after a search in PBEsol, and corrected for its size, with r²SCAN+rVV10's changes of energy in a larger supercell of 96 atoms", "program": "VASP 6.6.1, with our DFT code for the band gap and the permittivities, and pydefect 0.10.1 for the correction", "known_error": "Only two deep acceptors' levels were checked, which were 0.06 and 0.13 eV deeper than measured; those tests had no larger supercell, no relaxation in the hybrid and no host whose gap r²SCAN closes."}, "notes": ["Charges from +1 to −1 were calculated, in a supercell of 48 atoms whose images lie 10.3 Å apart. There, at one mean-value k-point, away from Γ, VASP relaxed 15 defect structures with PBEsol, and then, with r²SCAN+rVV10, the best at each charge that the defect held. A relaxation stops, often at its first step in the second functional, once it is predicted to gain under 4 meV more in the first or 8 meV in the second, and that gain is counted. One that runs out of steps may have up to 50 meV left. The size correction (after Kumagai and Oba) uses a static permittivity taken as 12.4 to 16.6 by axis. In our DFT code's perturbation theory with r²SCAN a polar vibration is too near zero in frequency to fix the permittivity, and that vibration is taken as real and very soft. That functional gives this crystal next to no gap, so the permittivity is a rough one, from a coarse k-mesh that avoids the points of high symmetry.", "The remaining notes are on the crystal's structure and ground state.", "r²SCAN+rVV10 puts Cu's and Ag's filled d levels too high, so such a compound's gap is typically 0.6 to 1.1 eV too narrow, and can close."], "caution": "Some of these results are doubtful; see the notes after them.", "values": {"host_band_gap_eV": 0.47, "stable_charges": [0, -1], "further_charges_may_be_stable": true, "transition_levels": [{"charges": "0/-1", "above_valence_band_eV": null, "below_conduction_band_eV": null}]}, "structure": {"cell": {"a": 8.386, "b": 7.45, "c": 7.073}, "sites": [["Ag", "4b", 0.2438, 0.1794, 0], ["Hg", "2a", 0, 0.3518, 0.4695], ["Sn", "2a", 0, 0.6678, 0.9791], ["Se", "2a", 0, 0.3489, 0.8529], ["Se", "2a", 0, 0.6828, 0.3408], ["Se", "4b", 0.2554, 0.1562, 0.3665]], "relaxed_in": "r²SCAN+rVV10", "starting_structure": "a measured one from the Crystallography Open Database"}, "ground_state": {"method": "r²SCAN+rVV10", "program": "our DFT code", "energy_above_hull_meV_per_atom": 14, "magnetic_order": "none"}, "notes_on_the_results": {"notes": ["VASP then relaxed the perfect cell and three of the defect's structures in HSE06, on the same lattice but without dispersion forces. The perfect cell's atoms moved by up to 0.05 Å, which gained 0.08 eV, and the defect's structures were given the same moves beforehand. The valence-band top is the perfect cell's highest level, moved by r²SCAN's step from its k-point to the true top. The gap of 0.47 eV is HSE06's by our DFT code on r²SCAN's structure, plus the 0.04 eV by which relaxing widened it at the cell's k-point. Spin–orbit coupling is left out, and may narrow that gap by up to a few tenths of an eV.", "With r²SCAN+rVV10, VASP also relaxed the states that are stable or nearly so in a larger supercell, of 96 atoms whose images lie 13.3 Å apart, and corrected them likewise. That changed their energies by −0.05 eV at −1. HSE06 wasn't run in that cell, and its energies at those charges are given the same changes.", "As the Fermi level rises through the gap, the defect's charge goes from 0 to −1. (0/−1) isn't settled: at a charge of 0, no state was found that holds its hole, but with a calculated band mass of 5.7 free-electron masses that would be bound too tightly for a hydrogen-like model. It isn't known whether the defect can turn positive.", "Counting from the valence-band top, the study from r²SCAN+rVV10's energies, in HSE06's gap of 0.43 eV on r²SCAN's structure, has (0/−1) not settled.", "At a charge of −1, it has 4 Se at 2.50 to 2.59 Å, where Hg had 4 Se at 2.62 to 2.69 Å.", "At a charge of +1 it can rearrange, but the best such structure that was found misses being stable by 0.37 eV where it comes nearest: it has 4 Se at 2.43 to 2.70 Å, where Hg had 4 Se at 2.62 to 2.69 Å, and lies 0.8 Å off the site, and 2 Se atoms have moved 1.0 to 1.1 Å towards the defect's site, and two Se have formed a bond of 2.38 Å.", "The defect's own relaxation in HSE06 gained 0.03 eV at +1, 0.02 eV at 0 and 0.01 eV at −1.", "These further numbers aren't settled. By HSE06's own states, at +1, 0 and −1, (0/−1) lies 0.09 eV inside the valence band. The energy of so spread a hole depends on the cell. At its one k-point, the perfect crystal's highest filled level lies 0.27 eV below the valence-band top, and the hole gains up to 0.10 eV by exchange with itself.", "With so narrow a gap in r²SCAN the bands are far from parabolic, so the band mass is rough, and so is a shallow level's depth. Only the nearest neighbours are listed, so longer bonds may be left out.", "In r²SCAN+rVV10 the crystal's bands meet or nearly do, so its step to the valence-band top is rough."]}, "run_times": {"this_property": ["Our DFT code, r²SCAN single point, 2 runs (16 atoms): 23 s (24 k-points) and 72 s (200 k-points) on 4 vCPUs (Intel Xeon).", "Our DFT code, r²SCAN single point with band energies (16 atoms, 120 k-points, bands at 127 k-points): 4 s on one H100 GPU.", "Our DFT code, r²SCAN single point with band energies, 2 runs (16 atoms, 120 k-points): 14 s (bands at 20 k-points) and 31 s (bands at 18 k-points) on 16 vCPUs.", "Our DFT code, r²SCAN single point with band energies (16 atoms, 54 k-points, bands at 4 k-points): 40 s on 4 vCPUs (Intel Xeon).", "Our DFT code, HSE06 single point with band energies, 2 runs (16 atoms, 36 k-points): 3.4 min (bands at 4 k-points) and 12 min (bands at 3 k-points) on 16 vCPUs (AMD EPYC).", "Our DFT code, HSE06 single point (16 atoms, 36 k-points): 9.7 min on 16 vCPUs (Intel Xeon).", "Our DFT code, r²SCAN DFPT permittivity and Born charges with their ground state (16 atoms, 3×3×3 k-mesh): 6.3 min on 16 vCPUs (AMD EPYC).", "Our DFT code, r²SCAN DFPT Γ-point phonons with their ground state (16 atoms, 3×3×3 k-mesh): 76 min on 16 vCPUs (AMD EPYC).", "pydefect, finite-size charge corrections, 17 runs: 2 to 3 s each on 4 vCPUs (AMD EPYC), summing to 36 s.", "Its runs, timed or not, include those on the perfect crystal, and the semilocal search for the defect's structures."]}}